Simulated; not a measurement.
{"formula": "Zr5Fe4Ag", "space_group": "P4/mmm", "property": "electric field gradients and quadrupole couplings", "method": {"name": "r²SCAN", "program": "dft", "known_error": "In our tests on 74 crystals, none a known magnet or with a U, 83 quadrupole couplings lay typically 10% from the measured ones, but small ones can be far off, and in four salts with nearly degenerate d orbitals Fe's Mössbauer splittings were mostly 1.6 to 3 times too large."}, "notes": ["The gradients are for atoms at rest. Vzz is the tensor's principal value of largest size. A coupling is the size of eQVzz/h, for the isotope's tabulated quadrupole moment Q (Stone, IAEA, INDC(NDS)-0833, 2021). A site's number counts its element's sites in the structure's order.", "The gradients are those of the magnetic state, whose order, uneven filling of the orbitals or slight distortion can give a site a gradient or an asymmetry that the structure's symmetry forbids. Where it makes a site's atoms differ, the largest is given. An NQR line leaves out the hyperfine field of that order, which would split it.", "The remaining notes are on the crystal's structure and ground state.", "r²SCAN puts the magnetic metals Cr, Fe and Co too low in energy beside many of their compounds, so one that has been made can seem unstable, most of all where that element is among its competing phases.", "r²SCAN can give a metal moments that are too large, or that the real one lacks, and can choose the wrong order."], "caution": "Some of these results are doubtful; see the notes after them.", "structure": {"cell": {"a": 3.205, "c": 16.629}, "sites": [["Zr", "1a", 0, 0, 0], ["Zr", "2g", 0, 0, 0.189], ["Zr", "2g", 0, 0, 0.3785], ["Fe", "2h", 0.5, 0.5, 0.0949], ["Fe", "2h", 0.5, 0.5, 0.2873], ["Ag", "1d", 0.5, 0.5, 0.5]], "relaxed_in": "r²SCAN", "starting_structure": "a guess, made by putting other elements into a known structure and scaling its cell"}, "values": {"sites": {"Zr1": {"Vzz_1e21_V_per_m2": 1.07, "asymmetry": 0.0, "Vzz_axis": "along c", "isotope": "91Zr", "quadrupole_coupling_size_MHz": 4.56, "highest_NQR_line_MHz": 1.37}, "Zr2": {"Vzz_1e21_V_per_m2": 0.85, "asymmetry": 0.0, "Vzz_axis": "along c", "isotope": "91Zr", "quadrupole_coupling_size_MHz": 3.62, "highest_NQR_line_MHz": 1.09}, "Zr3": {"Vzz_1e21_V_per_m2": 1.25, "asymmetry": 0.0, "Vzz_axis": "along c", "isotope": "91Zr", "quadrupole_coupling_size_MHz": 5.32, "highest_NQR_line_MHz": 1.6}, "Fe1": {"Vzz_1e21_V_per_m2": -0.64, "asymmetry": 0.0}, "Fe2": {"Vzz_1e21_V_per_m2": 0.15, "asymmetry": 0.0}, "Ag": {"Vzz_1e21_V_per_m2": -3.98, "asymmetry": 0.0}}}, "ground_state": {"method": "r²SCAN", "program": "dft", "energy_above_hull_meV_per_atom": 111, "magnetic_order": "antiferromagnetic", "kind_of_order_is_decided_in_this_method": false}, "notes_on_the_results": {"notes": ["At Fe1, Fe2 and Ag, a coarser mesh of k-points may change the gradient by up to a quarter, or by 0.04 × 10²¹ V/m² where it is small.", "The remaining notes are on the crystal's structure and ground state.", "The magnetic order is undecided, since the lowest states are too close to rank with confidence."]}, "run_times": {"this_property": ["r²SCAN single point with electric field gradients, 2 runs (10 atoms, spin-polarised): 3.3 min (1,176 k-points) and 3.7 min (2,352 k-points) on 16 vCPUs (Intel Xeon)."]}}